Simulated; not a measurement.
{"formula": "Sr4Bi6O19", "space_group": "I23", "property": "relaxed structure and formation energy", "method": {"name": "r²SCAN", "program": "dft", "known_error": "On oxides and halides in our tests, it missed measured formation enthalpies by 0.07 eV per atom and volumes by 1% on average. Its competing phases and elements may have used any of our builds. Put on one zero, their energies agreed within 0.13 meV per atom in nine of ten, but about one magnetic run in fifty ended in another state."}, "notes": ["A learned potential took the relaxation's first steps, and DFT finished it. No distortion of lower symmetry was looked for, except any that an order of spins or orbitals brings, so the crystal may be unstable against one.", "The values with spin–orbit coupling rest on a further run, with no atom moved. All the others leave it out. In our tests on four compounds of Pb, formation energies lay 0.12 eV per atom below measured enthalpies on average without the coupling, and 0.03 below with it.", "The hull is built from a list of measured and predicted phases of these elements, in the same method. Most of those were relaxed by a learned potential and then loosely by DFT, which in a few left the potential's cell as it was.", "Without spin–orbit coupling, which lowers free atoms of Tl, Pb, Bi and Po, the cohesive energy is too high.", "A label such as O1 counts that element's sites, in the structure's order.", "The formation energy is relative to fcc Sr (ferromagnetic in r²SCAN, unlike the real metal; the moments lower that metal by about 8 meV per Sr atom), rhombohedral Bi and O₂ molecules.", "Our list of phases has no other structure of this formula, so none was compared."], "structure": {"cell": {"a": 9.717}, "sites": [["Sr", "8c", 0.1433, 0.1433, 0.1433], ["Bi", "12e", 0.1665, 0.5, 0], ["O", "2a", 0, 0, 0], ["O", "12d", 0.3574, 0, 0], ["O", "24f", 0.0087, 0.2845, 0.6783]], "relaxed_in": "r²SCAN", "before_relaxation": {"source": "a calculated one from the Alexandria database", "space_group": "I23", "cell": {"a": 9.874}, "sites": [["Sr", "8c", 0.1425, 0.1425, 0.1425], ["Bi", "12e", 0.1663, 0.5, 0], ["O", "2a", 0, 0, 0], ["O", "12d", 0.3564, 0, 0], ["O", "24f", 0.0039, 0.2833, 0.6802]]}}, "values": {"formation_energy_eV_per_atom": -1.585, "energy_above_hull_meV_per_atom": 66, "cohesive_energy_eV_per_atom": 4.17, "band_gap_eV": 0.72, "gap_is_direct": true, "least_direct_gap_eV": 0.72, "density_g_per_cm3": 6.91, "volume_Å3_per_atom": 15.82, "magnetic_order": "none", "formation_energy_with_spin_orbit_eV_per_atom": -1.49, "band_gap_with_spin_orbit_eV": 0.75, "least_direct_gap_with_spin_orbit_eV": 0.75, "dimensions_of_bonding": 3, "is_polar": false, "nearest_neighbours_Å": {"Bi–O": 2.08, "Sr–O": 2.41}, "neighbours": {"Sr": "7 O (1 at 2.41, 3 at 2.66 and 3 at 2.86 Å) [3 more O at 3.47 Å]", "Bi": "6 O (2 at 2.08, 2 at 2.10 and 2 at 2.13 Å) [BiO₆ octahedron, angles 81 to 113°]", "O1": "4 Sr at 2.41 Å", "O2": "2 Bi at 2.13 Å (99° apart) and 2 Sr at 2.86 Å", "O3": "2 Bi at 2.08 and 2.10 Å (120° apart) and 1 Sr at 2.66 Å"}, "shortest_distances_of_other_pairs_Å": {"Bi–Bi": 3.24, "Sr–Bi": 3.74, "Sr–Sr": 3.94}, "lowest_mixture_of_other_formulas": [{"formula": "Sr2Bi2O7", "space_group": "Imma", "share_of_atoms": 0.759, "formation_energy_eV_per_atom": -1.875, "structure_is_by_analogy": true}, {"formula": "BiO2", "space_group": "C2/c", "share_of_atoms": 0.207, "formation_energy_eV_per_atom": -1.1, "structure_is_from": "the Materials Project"}, {"formula": "O2", "space_group": "C2/m", "share_of_atoms": 0.035, "formation_energy_eV_per_atom": -0.028, "structure_is_from": "the Materials Project"}], "energy_above_that_mixture_meV_per_atom": 66}, "notes_on_the_results": {"notes": ["Through its 7 O, Sr shares edges with 3 Sr and 3 Bi, and corners with 6 Bi. Through its 6 O, Bi shares edges with 2 Sr and 1 Bi, and corners with 4 Sr and 4 Bi (Bi–O–Bi 120°).", "No moments survive from a start with parallel spins.", "The band gap is direct, at Γ. The valence bands are as high at H, to within 0.01 eV.", "Spin–orbit coupling changes the gap by at most a third, and on average narrows the direct gaps by under a third of the least one, so the bands are taken not to be inverted by it.", "At its size, the gap in r²SCAN is typically 20 to 40% too narrow, by our tests, and can be under half the real one."]}, "run_times": {"relaxation_and_ground_state": ["The learned potential PET-MAD, first guess at the structure, which DFT may not use (29 atoms): 15 s on 4 vCPUs (Intel Xeon).", "r²SCAN single point (29 atoms, 3×3×3 k-mesh, spin-polarised): 3 s on one H100 GPU.", "r²SCAN single point, 2 runs (29 atoms): 19 s (3×3×3 k-mesh) and 26 s (5×5×5 k-mesh) on 4 vCPUs.", "r²SCAN relaxation (29 atoms, 4×4×4 k-mesh, 5 steps): 20 s on 16 vCPUs (Intel Xeon).", "r²SCAN single point with band energies, 2 runs (29 atoms, 4×4×4 k-mesh): 23 s (bands at 4 k-points) and 44 s (bands at 24 k-points) on 4 vCPUs (Intel Xeon 6975P-C).", "r²SCAN+SOC single point with band energies, 2 runs (29 atoms, 3×3×3 k-mesh): 4 s (with a search for the band edges over many further k-points) and 4 s (bands at 8 k-points) on one H100 GPU.", "Together these used 14 vCPU-minutes and 10 s of an H100."]}}